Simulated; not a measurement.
{"formula": "Ti2CrCu", "space_group": "P4/mmm", "property": "magnetocrystalline anisotropy and orbital moments", "method": {"name": "r²SCAN with spin–orbit coupling, in the projected form, by second variation, summed by tetrahedra", "program": "dft", "known_error": "On 20 ferromagnetic metals in our tests, given their measured structures and orders, it had the measured easy direction for 16 and the anisotropy constant within a factor of two for 10, but another order can reverse its sign. r²SCAN has no unique form for spins that can tilt. On 60 random magnets with small cells, in the DFT code but with smearing, older PAW data and coarser k-meshes, the spin–orbit part in its multicollinear form, which we trust less, differed from the projected form's by a median of 21%, and had the other sign for 6. In the projected form, second variation came within 10% of self-consistent runs for 56 of the 58 of those that had both."}, "notes": ["The anisotropy is for 0 K, and includes the dipolar energy. We haven't tested the orbital moments against measurements.", "The remaining notes are on the crystal's structure and ground state.", "r²SCAN puts the magnetic metals Cr, Fe and Co too low in energy beside many of their compounds, so one that has been made can seem unstable, most of all where that element is among its competing phases.", "r²SCAN can give a metal moments that are too large, or that the real one lacks, and can choose the wrong order."], "values": {"anisotropy_constant_MJ_per_m3": -0.024, "anisotropy_energy_meV_per_magnetic_atom": -0.0087, "easy_plane_at_right_angles_to": "c", "direction_is_clear_of_the_k_point_error": true, "spin_magnetisation_T": 0.18, "orbital_moments_μB": {"spins along c": {"Ti": -0.002, "Cr": -0.013}, "spins along a": {"Ti": -0.002, "Cr": -0.01}}}, "structure": {"cell": {"a": 3.037, "c": 6.281}, "sites": [["Ti", "2g", 0, 0, 0.247], ["Cr", "1c", 0.5, 0.5, 0], ["Cu", "1d", 0.5, 0.5, 0.5]], "relaxed_in": "r²SCAN", "starting_structure": "a calculated one from the Alexandria database"}, "ground_state": {"method": "r²SCAN", "program": "dft", "energy_above_hull_meV_per_atom": 73, "magnetic_order": "ferromagnetic"}, "notes_on_the_results": {"notes": ["Spin–orbit coupling is added to the collinear state by second variation. In r²SCAN the spin moments within atomic spheres are Ti −0.49, Cr 2.10, Cu −0.04 μB. The magnetic atoms are taken to be those of Cr.", "The spins lie in the plane at right angles to c. Along c they cost 0.0087 meV per magnetic atom more, so K = −0.0242 MJ/m³, to within about 0.0023 from the k-points and how they are summed.", "In meV per magnetic atom, the energy along a less that along c is made of +0.0295 from spin–orbit coupling in second variation with smearing, −0.0002 from removing the smearing and −0.0381 from the dipolar fields between the atoms (without a sample's shape). Half the change in each element's spin–orbit energy is Ti +0.0092, Cr +0.0297, Cu −0.0093. That splits what two elements cause together equally between them, and would add up to the first part if second order were exact.", "Orbital moments are means over a site's atoms, projected on orthogonalised (Löwdin) atomic orbitals, in second variation, and positive where parallel to the atom's spin.", "The anisotropy field 2|K|/M would be 0.336 T, but no field, magnetic hardness or energy product is given as a value where μ₀M is under 0.2 T.", "The dipolar part is summed over the spin density of the run without spin–orbit coupling. It leaves out each atom's field on itself, taking an atom to be all the points that lie nearest to it. With touching spheres as the atoms, it would be −0.0384 meV per magnetic atom, in place of −0.0381.", "In its projected form, r²SCAN sees the spin density only along the direction that is being tested, so a tilt of the spins away from that direction has no exchange field.", "The finest k-mesh has 6,912 points. The directions' energies are summed on it by tetrahedra, which have no smearing but converge more slowly with the k-mesh. The density, the spin and orbital moments and the elements' shares have a Gaussian smearing of 0.1 eV. The PAW data and the cutoff, of 528 eV, are the defaults of the DFT code."]}, "run_times": {"this_property": ["r²SCAN single point (4 atoms, 864 k-points, spin-polarised): 24 s on 4 vCPUs (Intel Xeon).", "NumPy and SciPy, dipolar sum over the spin density: 2 s on 4 vCPUs (Intel Xeon).", "r²SCAN single point with force-theorem magnetic anisotropy, continued from the converged state (4 atoms, 864 k-points, 6,912-point k-mesh for the non-self-consistent bands, spin-polarised): 2.7 min on 4 vCPUs (Intel Xeon).", "Together these used 13 vCPU-minutes."]}}